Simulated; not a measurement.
{"formula": "RbHgPuSe3", "space_group": "Cmcm", "property": "band gap", "method": {"name": "HSE06, without phonons or spin–orbit coupling", "program": "dft", "known_error": "We have no test on such magnets, and in our tests on four magnetic dioxides of actinides HSE06 missed the measured gap by 0.3 eV on average."}, "notes": ["Spin–orbit coupling, which is left out, splits a partly filled f shell, and may change this gap markedly.", "The remaining notes are on the crystal's structure and ground state.", "A partly filled 5f shell has several states in r²SCAN, and a calculation can end in one that is up to 0.1 eV per atom above the lowest, with another gap and another ranking of the magnetic orders.", "r²SCAN puts the filled 5f levels of plutonium too high and the empty ones too low, so the real gap may be much wider than r²SCAN's.", "r²SCAN+rVV10 can choose the wrong magnetic order, or give one to a crystal that really has none."], "caution": "The crystal's structure or ground state is in some doubt; see the notes after the results.", "structure": {"cell": {"a": 4.302, "b": 15.035, "c": 11.153}, "sites": [["Rb", "4c", 0, 0.2543, 0.25], ["Hg", "4c", 0, 0.5461, 0.25], ["Pu", "4a", 0, 0, 0], ["Se", "4c", 0, 0.9319, 0.25], ["Se", "8f", 0, 0.37, 0.5465]], "relaxed_in": "r²SCAN+rVV10", "starting_structure": "a calculated one from the Alexandria database"}, "values": {"band_gap_eV": 1.7, "gap_type": "direct", "valence_top_at": "Γ", "conduction_bottom_at": "Γ", "least_direct_gap_eV": 1.7, "band_gap_with_spin_orbit_eV": null}, "ground_state": {"method": "r²SCAN+rVV10", "program": "dft", "energy_above_hull_meV_per_atom": 0, "band_gap_eV": 0.59, "band_gap_with_spin_orbit_eV": 0.59, "magnetic_order": "ferromagnetic", "kind_of_order_is_decided_in_this_method": false}, "notes_on_the_results": {"notes": ["Both edges belong to the majority spin.", "HSE06 with spin–orbit coupling isn't set up here for magnets. The change that the coupling makes in r²SCAN+rVV10 would leave a gap of 1.70 eV, but what it does to this partly filled shell there needn't hold in HSE06.", "The remaining notes are on the crystal's structure and ground state.", "The ground state's moments on plutonium are the spins alone, without the orbital moments that spin–orbit coupling brings. The real moments on plutonium, and their order, may be quite different, or they may vanish.", "The magnetic order is undecided, since the lowest states are too close to rank with confidence.", "The gap depends on the order: in r²SCAN+rVV10 and on the same k-points, another state, with opposed spins and no net moment, has a gap that is 0.05 eV wider."]}, "run_times": {"this_property": ["HSE06 single point with band energies, 2 runs (12 atoms, 24 k-points, bands at 7 k-points, spin-polarised): 7.5 to 10 min each on 16 vCPUs (Intel Xeon).", "PBEsol+U single point, 2 runs (12 atoms, 10 k-points, spin-polarised): 36 to 44 s each on 4 vCPUs (Intel Xeon).", "PBEsol+U search for the lowest filling of the orbitals (12 atoms, 10 k-points, spin-polarised, light settings): 2.4 min on 4 vCPUs (Intel Xeon).", "Together these used 5.0 vCPU-hours."]}}